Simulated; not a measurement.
{"formula": "NiPtZn2", "space_group": "I4/mmm", "property": "optical response and colour of a metal", "method": {"name": "r²SCAN", "program": "dft", "known_error": "In our tests on 21 metals, its reflectance near 633 nm missed the measured one by 4 percentage points in the median, but by 19 to 28 in copper, TiN and AuAl₂, and in an earlier test by 38 in VN."}, "notes": ["The spectrum is that of independent particles, without local fields or spin–orbit coupling. The free electrons' damping isn't calculated, but taken as 0.1 eV. The transitions between bands are smeared by 0.1 eV, and their lifetimes, which would smooth peaks and dips, are left out.", "A reflectance is a flat surface's at normal incidence, and the colour is that of its mirror reflection in daylight. They and ε are means over polarisations. The film is free-standing and has that mean ε, and the sunlight is AM1.5G. The sphere is far smaller than the wavelength, and a value for a range is a mean over photon energy.", "The lowest plasmon is taken as the first energy at which ε₁ rises through zero with an ε₂ under 2, or under 5 if that zero is sharp. The strongest peak of energy loss can lie far higher. Over 8 eV ε₁ often grazes zero, so the plasmon can be many eV wide, and another zero could have counted. Its energy hasn't been tested against measurement."], "structure": {"cell": {"a": 3.891, "c": 6.853}, "sites": [["Ni", "2a", 0, 0, 0], ["Pt", "2b", 0, 0, 0.5], ["Zn", "4d", 0, 0.5, 0.25]], "relaxed_in": "r²SCAN", "starting_structure": "a calculated one from the Open Quantum Materials Database"}, "values": {"unscreened_plasma_energy_of_free_electrons_eV": 6.79, "least_unscreened_plasma_energy_over_polarisations_eV": 5.88, "polarisation_of_plasmon_and_onset": "along c", "lowest_plasmon_eV": 13.46, "interband_onset_eV": null, "reflectance_percent": {"450 nm": 55, "550 nm": 54, "633 nm": 59, "650 nm": 60}, "permittivity_at_633_nm": {"ε1": -5.8, "ε2": 16}, "interband_ε2": {"0.5 eV": 25, "0.75 eV": 19, "1 eV": 18, "1.25 eV": 20, "1.5 eV": 19, "2 eV": 15, "3 eV": 11, "5 eV": 6.7}, "plasmonic_quality_−ε1/ε2_at_633_nm": 0.36, "colour_CIELAB": {"L*": 79, "a*": 3, "b*": 0, "C*": 3}, "sunlight_absorbed_by_an_opaque_piece_percent": 35, "daylight_through_a_10_nm_film_percent": 28, "width_of_hyperbolic_range_eV": 0.0, "absorption_of_a_small_sphere_in_water_um2_per_um3": {"400 to 700 nm": 18, "700 to 1350 nm": 5.2}, "mean_interband_ε2_from_800_to_2500_nm": 20}, "ground_state": {"method": "r²SCAN", "program": "dft", "energy_above_hull_meV_per_atom": 0, "magnetic_order": "none"}, "notes_on_the_results": {"notes": ["The free electrons' plasma energy is 6.79 eV (5.9 across c and 8.3 along c). The plasmon is given for light polarised along c, where the crystal conducts best. That polarisation's ε₁ first rises through zero at 5.44 eV, but with an ε₂ of 5.4 that is too damped to count as a plasmon. The lowest zero that is sharp, or has little loss, is the plasmon at 13.46 eV.", "Up to 8 eV, the mean ε₂ of the transitions between bands has a local peak of 20 at 1.3 eV. For light polarised along c, the ε₂ of the transitions between bands is already over 1 at 0.3 eV, the lowest energy that is looked at, so no onset is given. A clear window, in which it stays under 1 just above the plasmon, is looked for only where the plasmon lies under 5 eV.", "At 633 nm, by axis, ε is −3.6 + 18i across c and −10 + 13i along c. Depending on the polarisation, it reflects 56% across c and 66% along c, a contrast of 10 points.", "The absorption of a small sphere of it in water has no strong, clear peak between 0.5 and 5 eV, but rises to 58 μm² per μm³ by 5 eV. The sphere's plasmon needs ε₁ near −3.5 and a small ε₂.", "From 4.51 eV to 5.43 eV, ε₁ is negative for one polarisation and positive for another, and that is the widest of several such stretches. But to count as hyperbolic it has to be larger in size than ε₂ in both, and no such range is 0.05 eV wide. Within that stretch it comes nearest at 5.16 eV, where ε is 1.5 + 7.0i across c and −1.0 + 6.0i along c."]}, "run_times": {"this_property": ["r²SCAN single point with independent-particle optics (4 atoms, 1,152 k-points, 28 empty bands, k·p interpolation between the k-points): 9.7 min on 4 vCPUs (AMD EPYC)."]}}